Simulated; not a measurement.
{"formula": "PdSO4", "space_group": "C2/c", "property": "point defect", "of": {"defect": "Cl on O's site", "site": ["O", "8f", 0.0135, 0.2173, 0.0932]}, "method": {"name": "DD-RSH-CAM supercell at one k-point, with the atoms held where r²SCAN left them after a search in PBEsol, and corrected for its size", "program": "VASP 6.6.1, with our DFT code for the band gap and the permittivities, and pydefect 0.10.1 for the correction", "known_error": "Seventeen donors' levels were 0.19 eV from measured ones on average, but the six deeper than 0.1 eV were 0.4 off and the worst 1.7."}, "notes": ["Charges from +1 to −1 were calculated, in a supercell of 48 atoms whose images lie 9.6 Å apart. There, at one mean-value k-point, away from Γ, VASP relaxed twelve defect structures with PBEsol, and then, with r²SCAN, the best at each charge that the defect held. A relaxation stops, often at its first step in the second functional, once it is predicted to gain under 4 meV more in the first or 8 meV in the second, and that gain is counted. One that runs out of steps may have up to 50 meV left. The size correction (after Kumagai and Oba) uses a static permittivity of 5.1 to 6.4 by axis. Of two sites it is on the one that is lowest at a charge of +1, by 0.07 eV in PBEsol. Its other charges were started only there, and on another site its levels may differ.", "VASP then ran DD-RSH-CAM on three of the defect's structures and on the perfect cell, with the atoms held. Those are the states that were stable in r²SCAN or might become so, and the hybrid hasn't tested any other charge. The valence-band top is the perfect cell's highest level, moved by r²SCAN's step from its k-point to the true top, and the gap of 5.6 eV is DD-RSH-CAM's by our DFT code. DD-RSH-CAM's share of exact exchange falls from 100% at short range to 26% at long range, which is the inverse of the crystal's electronic permittivity, and is half way between at 0.4 Å. Where a band edge is made of d levels whose shell isn't full, DD-RSH-CAM's gap can be far too wide: by 1 to 3 eV in the monoxides from MnO to NiO (Liu et al., 2020, J. Phys.: Condens. Matter 32, 015502). In our tests it is 0.7 eV too wide in TiO₂, whose shell is empty, and in LiCoO₂, whose cobalt has no moment, it is 6.5 eV where HSE06 gives 4.2.", "Only the nearest neighbours are listed, so longer bonds may be left out.", "The remaining notes are on the crystal's structure and ground state.", "In our tests on compounds of Rh, Ir, Pd, Pt or Au with oxygen or a halogen, the gap in r²SCAN was typically 30 to 50% narrower than HSE06's, which may itself be too wide."], "caution": "Some of these results are doubtful; see the notes after them.", "structure": {"cell": {"a": 7.471, "b": 6.02, "c": 7.691, "beta": 99.67}, "sites": [["Pd", "4c", 0.25, 0.25, 0], ["S", "4e", 0, 0.0779, 0.25], ["O", "8f", 0.0135, 0.2173, 0.0932], ["O", "8f", 0.1682, 0.0577, 0.7856]], "relaxed_in": "r²SCAN", "starting_structure": "a calculated one from the Materials Project"}, "values": {"host_band_gap_eV": 5.65, "stable_charges": [1, 0, -1], "transition_levels": [{"charges": "+1/0", "above_valence_band_eV": 3.43, "below_conduction_band_eV": 2.22}, {"charges": "0/-1", "above_valence_band_eV": 3.73, "below_conduction_band_eV": 1.91}]}, "ground_state": {"method": "r²SCAN", "program": "our DFT code", "energy_above_hull_meV_per_atom": 9, "magnetic_order": "none"}, "notes_on_the_results": {"notes": ["As the Fermi level rises through the gap, the defect's charge goes from +1 to 0, then −1. (+1/0) lies 3.43 eV above the valence-band top and 2.22 eV below the conduction-band bottom. (0/−1) lies 3.73 eV above the valence-band top and 1.91 eV below the conduction-band bottom.", "Counting from the valence-band top, the study from r²SCAN's energies, in HSE06's gap of 3.2 eV, has (+1/0) at 1.59 eV; (0/−1) at 2.09 eV. That puts (+1/0) 1.56 eV and (0/−1) 1.06 eV below HSE06's conduction-band bottom.", "At a charge of +1, it has 1 S at 2.10 Å and 1 Pd at 2.26 Å, where O had 1 S at 1.49 Å and 1 Pd at 2.03 Å, and lies 0.6 Å off the site. At a charge of 0, with one unpaired electron and 59% of the atoms' spin on one S and one Cl, it has 1 Pd at 2.23 Å and 1 S at 2.52 Å, where O had 1 S at 1.49 Å and 1 Pd at 2.03 Å, and lies 1.0 Å off the site. At a charge of −1, it has 1 Pd at 2.23 Å, where O had 1 S at 1.49 Å and 1 Pd at 2.03 Å (of which 1 S is now 2.81 Å away), and lies 1.3 Å off the site.", "At a charge of 0, DD-RSH-CAM leaves a force of 2.0 eV/Å, net of any in the perfect cell, on an atom, so that state might gain up to some tenths of an eV by relaxing.", "The remaining notes are on the crystal's structure and ground state.", "The crystal lies 9 meV per atom above another structure of this formula, one from OQMD in space group P4_2/m."]}, "run_times": {"this_property": ["Our DFT code, r²SCAN DFPT permittivity and Born charges with their ground state (12 atoms, 147 k-points, further k-points of its own for the field's response): 57 s on 4 vCPUs (Intel Xeon 6975P-C).", "Our DFT code, RPA@r²SCAN dielectric matrix at one q-point with its ground state (12 atoms, 4 k-points, 711 empty bands, 150 eV screening cutoff): 13 s on 16 vCPUs (Intel Xeon).", "Our DFT code, DD-RSH-CAM single point (12 atoms, 108 k-points): 71 s on 16 vCPUs (Intel Xeon).", "Our DFT code, r²SCAN single point (12 atoms, 63 k-points): 6 s on 4 vCPUs (Intel Xeon Platinum 8488C).", "Our DFT code, HSE06 single point (12 atoms, 108 k-points): 41 s on 16 vCPUs (Intel Xeon).", "Our DFT code, r²SCAN single point with band energies (12 atoms, 108 k-points, bands at 4 k-points): 6 s on 4 vCPUs (AMD EPYC 9R45).", "Our DFT code, r²SCAN DFPT Γ-point phonons, permittivity and Born charges with their ground state (12 atoms, 147 k-points, further k-points of its own for the field's response): 6.8 min on 4 vCPUs (AMD EPYC 7R43).", "pydefect, finite-size charge corrections, 13 runs: 2 to 3 s each on 4 vCPUs (AMD EPYC), summing to 27 s.", "Its runs, timed or not, include those on the perfect crystal, and the semilocal search for the defect's structures."]}}